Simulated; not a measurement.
{"formula": "BaGd2PdO5", "space_group": "P4/mbm", "property": "relaxed structure and formation energy", "method": {"name": "r²SCAN", "program": "dft", "known_error": "On oxides and halides in our tests, it missed measured formation enthalpies by 0.07 eV per atom and volumes by 1% on average. Its competing phases and elements may have used any of our builds. Put on one zero, their energies agreed within 0.13 meV per atom in nine of ten, but about one magnetic run in fifty ended in another state."}, "notes": ["A learned potential took the relaxation's first steps, and DFT finished it. No distortion of lower symmetry was looked for, except any that an order of spins or orbitals brings, so the crystal may be unstable against one.", "The hull is built from a list of measured and predicted phases of these elements, in the same method. Most of those were relaxed by a learned potential and then loosely by DFT, which in a few left the potential's cell as it was.", "In our tests the cohesive energies of 22 transition metals missed by 0.4 eV per atom on average, and a compound carries its elements' errors in proportion.", "A label such as O1 counts that element's sites, in the structure's order.", "Our list of phases has no other structure of this formula, so none was compared.", "The gap in r²SCAN is typically 20 to 30% too narrow, by our tests.", "r²SCAN can choose the wrong magnetic order, or give one to a crystal that really has none."], "values": {"formation_energy_eV_per_atom": -2.897, "energy_above_hull_meV_per_atom": 0, "cohesive_energy_eV_per_atom": 6.05, "band_gap_eV": 2.54, "gap_is_direct": false, "least_direct_gap_eV": 2.64, "density_g_per_cm3": 8.25, "volume_Å3_per_atom": 14.27, "magnetic_order": "antiferromagnetic", "kind_of_order_is_decided_in_this_method": true, "net_moment_μB_per_formula_unit": 0.0, "dimensions_of_bonding": 3, "is_polar": false, "nearest_neighbours_Å": {"Pd–O": 2.0, "Gd–O": 2.25, "Ba–O": 2.94}, "neighbours": {"Ba": "10 O (2 at 2.94 and 8 at 2.96 Å)", "Gd": "8 O (2 at 2.25, 2 at 2.44 and 4 at 2.54 Å)", "Pd": "4 O at 2.00 Å [PdO₄ square, angles 83 to 97°]", "O1": "4 Gd at 2.44 Å and 2 Ba at 2.94 Å", "O2": "1 Pd at 2.00 Å, 3 Gd (1 at 2.25 and 2 at 2.54 Å) and 2 Ba at 2.96 Å"}, "shortest_distances_of_other_pairs_Å": {"Gd–Gd": 3.25, "Ba–Pd": 3.3, "Gd–Pd": 3.36, "Ba–Gd": 3.82}, "lowest_mixture_of_other_formulas": [{"formula": "Gd2O3", "space_group": "Ia-3", "share_of_atoms": 0.556, "formation_energy_eV_per_atom": -3.722, "structure_is_from": "the Materials Project"}, {"formula": "BaPdO2", "space_group": "Pnma", "share_of_atoms": 0.444, "formation_energy_eV_per_atom": -1.825, "structure_is_from": "our own calculations"}], "energy_above_that_mixture_meV_per_atom": -19}, "measured": ["Measured at an unlisted temperature: a = 6.608 Å and c = 5.873 Å (Zeitschrift für Naturforschung B 51, 461, 1996; COD 2002773). The relaxed volume is 0.1% larger. In the measured cell, the relaxed fractional coordinates put every atom within 0.01 Å of its measured place.", "Measured: volume 14.25 Å³/atom (diffraction)."], "structure": {"cell": {"a": 6.608, "c": 5.882}, "sites": [["Ba", "2a", 0, 0, 0], ["Gd", "4h", 0.1736, 0.6736, 0.5], ["Pd", "2d", 0, 0.5, 0], ["O", "2b", 0, 0, 0.5], ["O", "8k", 0.3586, 0.8586, 0.2548]], "relaxed_in": "r²SCAN", "before_relaxation": {"source": "a measured one from the Crystallography Open Database", "space_group": "P4/mbm", "cell": {"a": 6.608, "c": 5.873}, "sites": [["Ba", "2a", 0, 0, 0], ["Gd", "4h", 0.1735, 0.6735, 0.5], ["Pd", "2d", 0, 0.5, 0], ["O", "2b", 0, 0, 0.5], ["O", "8k", 0.3579, 0.8579, 0.254]]}}, "notes_on_the_results": {"notes": ["Through its 10 O, Ba shares faces with 8 Gd, edges with 4 Ba and 4 Pd, and corners with 2 Ba and 8 Gd. Through its 8 O, Gd shares faces with 4 Ba and 5 Gd, edges with 2 Pd, and corners with 4 Ba, 2 Gd and 2 Pd. Through its 4 O, Pd shares edges with 4 Ba and 4 Gd, and corners with 4 Gd.", "The formation energy is relative to bcc Ba, ferromagnetic hcp Gd, fcc Pd (ferromagnetic in r²SCAN, unlike the real metal; the moments lower that metal by about 10 meV per Pd atom) and O₂ molecules.", "The relaxed crystal is itself among the listed phases, one from the Materials Project, and the Materials Project or the COD lists a sample in its space group.", "The band gap is indirect, from Z to a point near k = (0.32, 0.25, 0.5). The least direct gap lies at a point near k = (0.2, 0.2, 0.5). Here k is in the reciprocal axes of the conventional cell."]}, "run_times": {"relaxation_and_ground_state": ["r²SCAN single point, 14 runs (spin-polarised): from 10 s (18 atoms, 36 k-points, light settings) to 49 s (36 atoms, 16 k-points, light settings) on 4 vCPUs (AMD EPYC), summing to 6.0 min.", "r²SCAN single point, 2 runs (18 atoms, 144 k-points, spin-polarised): 13 to 30 s each on 16 vCPUs (AMD EPYC).", "r²SCAN relaxation (18 atoms, 36 k-points, spin-polarised, 5 steps): 12 s on 16 vCPUs (AMD EPYC).", "r²SCAN single point with band energies, 4 runs (18 atoms, 144 k-points, spin-polarised): from 20 s (bands at 10 k-points) to 28 s (bands at 67 k-points) on 16 vCPUs (AMD EPYC), summing to 95 s.", "Together these used 64 vCPU-minutes."]}}